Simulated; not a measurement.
{"formula": "La4Os6O19", "space_group": "I23", "property": "Bader charges", "method": {"name": "r²SCAN, with Bader's analysis of the density", "program": "our DFT code", "known_error": "In our tests on over 100 crystals, our DFT code's and VASP's mean charges of an element differed by 0.01 e in the median, and by about 0.3 e at most, in perchlorates, where our DFT code's match a calculation with all the electrons."}, "notes": ["Sites are numbered by element in the order of the structure's list, and are given only where an element's atoms differ by 0.05 e or more.", "A range is over the atoms of one site, which the magnetic order or its distortion makes unlike.", "A Bader charge is not an oxidation state: in a salt it's usually smaller, and in an alloy it also counts how the atoms share the space.", "Our own script averages the atoms' charges, and gives any maximum of the density on a bond between two like atoms of a non-metal or metalloid to those atoms.", "Electrons between the atoms, as in an electride, count as an atom's unless the density has a maximum there.", "The values leave out spin–orbit coupling.", "The remaining notes are on the crystal's structure and ground state.", "Without a U, r²SCAN can turn an insulating oxide or halide with moments into a metal.", "The magnetic orders were compared without spin–orbit coupling, which is strong on Os, and can change which is lowest.", "r²SCAN can give a metal moments that are too large, or that the real one lacks, and can choose the wrong order."], "caution": "The crystal's structure or ground state is in some doubt; see the notes after the results.", "structure": {"cell": {"a": 9.048}, "sites": [["La", "8c", 0.1594, 0.1594, 0.1594], ["Os", "12e", 0.3649, 0.5, 0], ["O", "2a", 0, 0, 0], ["O", "12d", 0.3237, 0, 0], ["O", "24f", 0.0226, 0.3441, 0.7169]], "relaxed_in": "r²SCAN", "starting_structure": "a measured one from the Crystallography Open Database"}, "values": {"mean_charges_e": {"La": 2.24, "Os": 2.05, "O": -1.12}, "charges_of_unlike_sites_e": {"Os": {"from": 2.02, "to": 2.08}, "O1": -1.36, "O2": -1.1, "O3": -1.11}, "mean_basin_volumes_Å3": {"La": 18.6, "Os": 10.6, "O": 12.2}}, "ground_state": {"method": "r²SCAN", "program": "our DFT code", "energy_above_hull_meV_per_atom": 0, "magnetic_order": "ferrimagnetic"}, "notes_on_the_results": {"notes": ["The remaining notes are on the crystal's structure and ground state.", "In its magnetic order, a distortion shifts atoms by up to 0.01 Å, which is averaged out in the structure that is given.", "Spin–orbit coupling takes the ground state's density of states at the Fermi level from 0.03 to 0.09 per eV per atom."]}, "run_times": {"this_property": ["Our DFT code, r²SCAN single point with Bader charges (29 atoms, 256 k-points, spin-polarised): 2.5 min on 16 vCPUs (AMD EPYC)."]}}